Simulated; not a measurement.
{"material": "amorphous SiO₂/largely crystalline HfO₂ with an oxide layer of 75% P and 25% Nd", "family": "dipole layers between amorphous silica and largely crystalline hafnia", "design": {"dopant": "P", "codopant": "Nd", "share": 25}, "added_cations_1e14_per_cm2": {"Nd": 1.81, "P": 5.44}, "method": "Learned potentials made this structure. NEP89 quenched the two films, and PET-MAD relaxed them, and then, with every mass set to 25 u, melted the middle of the stack at 5000 K, held it at 3200 K for 4.5 ps, cooled it to 1400 K in 9 ps and then to 100 K, and relaxed it. r²SCAN in our DFT code at 500 eV (PAW, Γ point, dipole correction) then relaxed it for up to 12 steps, towards 0.12 eV/Å. Atoms tagged 0 stayed where the potentials put them, and those tagged 2 moved as one body. The undoped stacks' and crystalline oxides' values were calculated beforehand in our DFT code, with the same PAW files. A threshold shift is the vacuum step of a blank, which is the same stack with a layer of HfO₂, less this stack's. The learned potential is poor for open 4f shells, so it melted La in place of Nd, and only the DFT relaxation tells the two apart. There Nd is trivalent, with its 4f electrons held in the core, so their levels are left out of the gap. In trials with P alone, no chain of bonds joined the silica to the hafnia in 3 of 16 cells. The shift of such a cell is that of two separate faces with the oxide between them, and not of a bonded gate stack.", "check_against_measurements": "This method missed its check: for six elements, differences between mean shifts were 0.32 V off, where 0.25 was allowed and predicting no change gives 0.44. That supports a large change's direction, and not its size. The other quantities are unchecked. No measured shift was compared for Nd. No measured shift was compared for P.", "limits": "There is no silicon channel, gate metal or fixed charge, and the layer was put at the interface by hand. The potentials have no explicit long-range electrostatics. PET-MAD's energies favour large dipoles more than r²SCAN's do, so it probably exaggerates differences between layers. The slab's free faces can set its gap. The melt's height is fixed by an assumed volume for each oxide, which the added thickness mostly repeats.", "note": "This is one small glass. Its step scatters from glass to glass by 0.6 to 1.2 V, depending on the layer, so only the mean of many is a prediction. A state's shares are as our DFT code divides it among the atoms, and another division would give other shares.", "caution": "Some of these results are doubtful; see the notes after them.", "zero_of_the_shifts": "The blank only adds HfO₂ to HfO₂, which should shift nothing, yet its vacuum step lies 0.26 ± 0.05 V from that of the stack with no layer, for an unknown cause. So the zero of these shifts is unsure by about that much, and those from the blank were mostly more negative than the measured ones.", "threshold_shift_of_all_cells_V": {"mean": -0.706, "standard_error": 0.099, "cells": 126, "mean_from_the_stack_with_no_layer": -0.432}, "r2SCAN": {"vacuum_step_hafnia_less_silica_eV": -2.634, "slab_gap_eV": 2.876, "highest_filled_state_shares": {"O": 0.95, "Si": 0.04, "Hf": 0.0, "P": 0.0, "Nd": 0.01}, "lowest_empty_state_shares": {"O": 0.39, "Si": 0.0, "Hf": 0.61, "P": 0.0, "Nd": 0.0}, "threshold_shift_V": 1.133, "largest_force_left_eV_per_angstrom": 0.071, "dopants": {"Nd": {"effective_coordination_number": 5.18, "oxygen_bond_angstrom": 2.36, "share_of_its_oxygens_on_Si": 0.6, "share_of_its_oxygens_on_Hf": 0.2}, "P": {"effective_coordination_number": 3.89, "oxygen_bond_angstrom": 1.533, "share_of_its_oxygens_on_Si": 0.18, "share_of_its_oxygens_on_Hf": 0.55}}, "Si_O_Si_bridges": 42, "oxygens_on_one_Si": 12, "O_O_bonds": 0}, "structure_from_the_learned_potentials": {"cell_angstrom": [10.5, 10.5, 30.0], "elements": "O Si O O O O Si O O O Si O O O Si O O Si O Si O Si O O O Si O Si Si O Si Si O O O O Si O O O O O Si O O O O O Si Si Si Si O O O O O O O O Si O O Si Si Si O O Si O Si O O Hf O Hf Hf Hf Hf O Hf O Hf Hf O O Hf O Hf O Hf O Hf O O Hf O O O Hf O Hf O O O O O O O O O O Hf O O O O O O O O O O O Hf Hf Hf O Hf O O Hf O O O O Hf O Hf O Hf O O O O O O O P O O O O P O P Nd O O O O O O P P Nd O P O O", "tags": "01010000100110100100010101110100001000111101111011010101101111101001001111221122122112121211222211111221222112212122211112221221111212111222212111111111111111111111111111", "positions_angstrom": [[2.121, 7.28, 5.197], [6.485, 8.351, 9.95], [10.264, 1.556, 7.932], [5.989, 4.297, 10.841], [2.691, 8.242, 7.686], [8.355, 8.876, 6.751], [4.831, 10.38, 6.08], [0.05, 10.174, 5.971], [6.644, 10.255, 13.015], [6.27, 8.581, 8.319], [0.687, 0.964, 6.708], [2.108, 1.048, 12.101], [3.44, 0.691, 9.864], [10.127, 7.461, 5.568], [9.598, 7.767, 14.507], [0.096, 8.623, 7.984], [5.405, 4.219, 6.347], [5.203, 5.556, 10.177], [1.073, 3.748, 7.537], [0.381, 2.865, 8.691], [3.674, 9.359, 5.502], [10.366, 4.464, 11.21], [3.021, 3.514, 5.674], [5.567, 9.403, 10.89], [0.8, 4.905, 5.213], [4.725, 4.324, 14.3], [1.825, 6.664, 12.309], [5.494, 2.996, 11.68], [0.868, 6.426, 5.78], [3.458, 4.878, 13.405], [1.425, 3.586, 5.961], [3.498, 0.993, 8.303], [4.831, 1.484, 5.606], [4.603, 10.494, 7.673], [6.572, 1.806, 11.428], [6.742, 6.724, 6.589], [9.913, 8.779, 6.521], [4.023, 2.496, 7.905], [0.734, 7.859, 14.564], [3.722, 5.549, 10.824], [7.988, 8.535, 10.524], [10.176, 6.079, 10.993], [6.857, 8.356, 6.833], [5.991, 6.926, 10.494], [8.979, 8.553, 15.8], [10.015, 3.737, 9.743], [5.922, 5.424, 14.49], [1.055, 6.288, 7.399], [2.665, 5.296, 12.054], [0.809, 7.241, 11.175], [1.317, 7.613, 8.289], [9.017, 9.09, 11.675], [0.813, 2.128, 5.558], [2.192, 9.997, 14.034], [2.126, 0.716, 7.451], [4.26, 0.022, 12.735], [3.933, 2.752, 11.257], [6.137, 9.443, 5.837], [8.09, 1.856, 13.672], [1.62, 7.282, 9.793], [1.788, 8.926, 15.264], [1.593, 2.349, 9.718], [1.492, 4.231, 11.592], [5.452, 5.758, 6.96], [7.604, 1.022, 12.449], [3.242, 7.932, 6.169], [4.287, 6.706, 6.353], [5.294, 8.216, 13.191], [4.372, 2.923, 6.362], [5.309, 5.519, 8.567], [2.698, 1.83, 10.759], [0.012, 8.646, 11.305], [5.544, 2.359, 19.39], [6.13, 7.798, 20.823], [2.502, 3.467, 22.782], [4.252, 4.881, 23.268], [2.363, 3.9, 20.603], [9.519, 2.689, 20.912], [4.252, 10.128, 23.281], [6.006, 5.993, 22.988], [6.125, 0.575, 20.226], [9.501, 3.463, 22.786], [0.752, 4.878, 23.268], [2.456, 7.512, 20.742], [7.044, 0.44, 18.409], [2.502, 0.741, 22.985], [9.548, 9.071, 20.599], [4.251, 8.754, 24.753], [4.19, 2.6, 17.474], [7.748, 3.506, 24.741], [4.014, 9.028, 17.845], [2.949, 2.629, 19.249], [9.503, 2.212, 24.37], [2.501, 8.715, 22.798], [4.248, 3.509, 24.739], [0.753, 10.126, 23.281], [7.82, 0.348, 16.101], [4.312, 7.28, 21.314], [8.014, 4.651, 21.141], [9.514, 5.928, 20.373], [9.473, 9.459, 18.713], [7.754, 4.879, 23.271], [0.752, 6.313, 24.799], [7.662, 9.899, 21.161], [4.253, 1.07, 24.798], [5.999, 3.468, 22.784], [6.0, 8.716, 22.798], [0.352, 4.56, 21.136], [8.187, 7.394, 20.608], [0.753, 1.069, 24.8], [0.755, 3.507, 24.739], [0.959, 2.136, 20.796], [2.502, 7.46, 24.377], [4.88, 4.492, 18.183], [7.758, 6.312, 24.802], [9.502, 0.736, 22.99], [6.004, 0.741, 22.988], [5.582, 9.094, 19.509], [9.066, 3.24, 19.01], [4.299, 4.335, 21.205], [3.753, 0.48, 18.241], [9.503, 5.991, 22.984], [9.5, 8.712, 22.797], [4.252, 6.314, 24.797], [6.127, 3.805, 20.567], [7.751, 10.126, 23.284], [6.002, 2.217, 24.369], [7.548, 2.054, 20.947], [2.39, 0.626, 19.926], [0.759, 10.065, 21.121], [3.134, 8.502, 16.06], [2.503, 2.217, 24.367], [4.191, 0.346, 21.063], [2.501, 5.993, 22.983], [8.808, 6.364, 14.537], [0.92, 9.711, 16.334], [9.608, 10.152, 16.894], [7.752, 1.067, 24.803], [9.504, 7.459, 24.377], [0.752, 8.754, 24.753], [6.004, 7.462, 24.379], [8.847, 4.03, 16.595], [7.748, 8.753, 24.755], [0.308, 7.403, 20.731], [4.365, 6.995, 18.231], [6.493, 6.258, 17.206], [0.921, 1.037, 18.4], [5.527, 3.264, 13.285], [2.683, 10.166, 12.581], [2.611, 8.98, 19.39], [2.325, 2.17, 16.599], [8.783, 0.201, 11.669], [6.135, 5.893, 19.684], [5.432, 9.496, 12.444], [5.778, 9.514, 16.726], [5.445, 5.912, 18.238], [8.166, 4.017, 14.237], [9.783, 5.519, 18.424], [0.619, 3.54, 17.69], [4.307, 3.636, 15.681], [9.419, 3.979, 12.376], [5.681, 1.537, 16.594], [8.869, 8.516, 13.203], [6.571, 0.352, 16.952], [0.961, 2.007, 17.213], [6.632, 7.466, 15.168], [2.326, 5.748, 19.919], [9.627, 4.094, 17.846], [10.291, 1.61, 16.333], [2.557, 9.048, 11.662]]}, "structure_after_r2SCAN": {"cell_angstrom": [10.5, 10.5, 30.0], "elements": "O Si O O O O Si O O O Si O O O Si O O Si O Si O Si O O O Si O Si Si O Si Si O O O O Si O O O O O Si O O O O O Si Si Si Si O O O O O O O O Si O O Si Si Si O O Si O Si O O Hf O Hf Hf Hf Hf O Hf O Hf Hf O O Hf O Hf O Hf O Hf O O Hf O O O Hf O Hf O O O O O O O O O O Hf O O O O O O O O O O O Hf Hf Hf O Hf O O Hf O O O O Hf O Hf O Hf O O O O O O O P O O O O P O P Nd O O O O O O P P Nd O P O O", "tags": "01010000100110100100010101110100001000111101111011010101101111101001001111221122122112121211222211111221222112212122211112221221111212111222212111111111111111111111111111", "positions_angstrom": [[2.121, 7.28, 5.197], [6.411, 8.38, 9.928], [10.264, 1.556, 7.932], [5.842, 4.38, 10.92], [2.691, 8.242, 7.686], [8.355, 8.876, 6.751], [4.831, 10.38, 6.08], [0.05, 10.174, 5.971], [6.46, 10.34, 13.016], [6.27, 8.581, 8.319], [0.687, 0.964, 6.708], [1.954, 1.023, 11.989], [3.452, 0.74, 9.869], [10.127, 7.461, 5.568], [9.146, 7.846, 14.366], [0.096, 8.623, 7.984], [5.405, 4.219, 6.347], [5.103, 5.623, 10.165], [1.073, 3.748, 7.537], [0.381, 2.865, 8.691], [3.674, 9.359, 5.502], [10.204, 4.593, 11.084], [3.021, 3.514, 5.674], [5.502, 9.449, 10.869], [0.8, 4.905, 5.213], [4.459, 4.445, 14.217], [1.662, 6.784, 12.282], [5.312, 3.055, 11.692], [0.868, 6.426, 5.78], [3.25, 4.964, 13.272], [1.425, 3.586, 5.961], [3.498, 0.993, 8.303], [4.831, 1.484, 5.606], [4.603, 10.494, 7.673], [6.365, 1.862, 11.406], [6.742, 6.724, 6.589], [9.913, 8.779, 6.521], [4.023, 2.496, 7.905], [0.267, 7.844, 14.469], [3.589, 5.652, 10.729], [7.938, 8.589, 10.377], [10.012, 6.218, 10.892], [6.857, 8.356, 6.833], [5.907, 6.976, 10.513], [8.471, 8.746, 15.563], [9.952, 3.787, 9.649], [5.657, 5.521, 14.386], [1.055, 6.288, 7.399], [2.49, 5.425, 11.93], [0.666, 7.351, 11.126], [1.317, 7.613, 8.289], [8.886, 9.187, 11.545], [0.813, 2.128, 5.558], [1.855, 9.876, 13.752], [2.126, 0.716, 7.451], [4.068, 0.011, 12.702], [3.764, 2.831, 11.279], [6.137, 9.443, 5.837], [7.919, 1.959, 13.602], [1.55, 7.288, 9.794], [1.267, 9.009, 15.029], [1.547, 2.373, 9.716], [1.318, 4.384, 11.469], [5.452, 5.758, 6.96], [7.425, 1.092, 12.413], [3.242, 7.932, 6.169], [4.287, 6.706, 6.353], [5.137, 8.263, 13.147], [4.372, 2.923, 6.362], [5.309, 5.519, 8.567], [2.63, 1.838, 10.731], [-0.081, 8.787, 11.267], [4.67, 2.571, 19.107], [5.239, 8.07, 20.592], [1.597, 3.835, 22.451], [3.347, 5.249, 22.936], [1.459, 4.194, 20.262], [8.608, 3.028, 20.602], [3.347, 10.496, 22.95], [5.102, 6.361, 22.656], [5.261, 0.856, 19.973], [8.596, 3.831, 22.455], [-0.153, 5.247, 22.936], [1.557, 7.802, 20.415], [6.266, 0.646, 18.24], [1.597, 1.109, 22.654], [8.678, 9.389, 20.246], [3.346, 9.122, 24.422], [3.502, 2.772, 17.251], [6.843, 3.874, 24.409], [3.289, 9.267, 17.627], [2.116, 2.879, 18.978], [8.598, 2.58, 24.038], [1.596, 9.083, 22.466], [3.344, 3.877, 24.407], [-0.152, 10.495, 22.95], [7.163, 0.498, 15.965], [3.399, 7.575, 21.054], [7.139, 4.971, 20.805], [8.616, 6.248, 20.006], [8.782, 9.743, 18.354], [6.849, 5.247, 22.94], [-0.153, 6.681, 24.467], [6.831, 10.248, 20.862], [3.348, 1.438, 24.467], [5.094, 3.837, 22.452], [5.095, 9.084, 22.467], [-0.552, 4.905, 20.806], [7.316, 7.735, 20.273], [-0.152, 1.437, 24.468], [-0.15, 3.876, 24.407], [0.042, 2.463, 20.441], [1.598, 7.828, 24.046], [4.208, 4.71, 18.12], [6.853, 6.681, 24.47], [8.597, 1.104, 22.659], [5.099, 1.109, 22.656], [4.72, 9.36, 19.286], [8.212, 3.557, 18.689], [3.392, 4.632, 20.882], [2.965, 0.725, 17.96], [8.598, 6.359, 22.652], [8.595, 9.08, 22.465], [3.347, 6.682, 24.466], [5.212, 4.12, 20.2], [6.846, 10.494, 22.952], [5.098, 2.585, 24.037], [6.653, 2.398, 20.65], [1.52, 0.904, 19.605], [-0.125, 10.397, 20.794], [2.528, 8.579, 15.915], [1.598, 2.586, 24.036], [3.291, 0.608, 20.783], [1.596, 6.361, 22.651], [8.328, 6.477, 14.476], [0.37, 9.994, 15.905], [9.066, 10.438, 16.544], [6.848, 1.436, 24.472], [8.599, 7.827, 24.046], [-0.152, 9.122, 24.422], [5.099, 7.83, 24.048], [8.053, 4.229, 16.266], [6.843, 9.121, 24.423], [-0.584, 7.709, 20.416], [3.51, 7.196, 18.042], [5.714, 6.524, 17.086], [0.134, 1.301, 17.988], [5.318, 3.316, 13.308], [2.521, 10.123, 12.397], [1.762, 9.262, 19.077], [1.624, 2.566, 16.324], [8.583, 0.281, 11.594], [5.289, 6.228, 19.528], [5.294, 9.548, 12.408], [5.128, 9.632, 16.546], [4.638, 6.188, 18.076], [7.773, 4.186, 13.907], [8.934, 5.817, 18.056], [-0.188, 3.827, 17.407], [3.882, 3.871, 15.59], [9.209, 4.135, 12.219], [4.958, 1.637, 16.365], [8.583, 8.54, 12.998], [5.881, 0.492, 16.764], [0.234, 2.346, 16.85], [6.265, 7.569, 15.11], [1.438, 6.045, 19.589], [8.808, 4.374, 17.521], [9.646, 1.926, 15.892], [2.522, 9.064, 11.404]]}, "notes_on_the_results": {"known_limit": "Where our DFT code holds a lanthanide's 4f shell in the core, it uses pslibrary's PAW files with an added f projector. That projector was set by agreement with VASP, so a repeat in VASP isn't wholly independent. "}, "run_times": ["melt and quench of 2 cells with the learned potential PET-MAD, 64 runs (170 atoms): 2,519 to 5,143 s each on 4 vCPUs (AMD EPYC, Intel Xeon).", "r²SCAN relaxation in our DFT code, 127 runs (170 atoms): 147 to 1,183 s each on 16 vCPUs (AMD EPYC, Intel Xeon).", "HSE06 single point in our DFT code, 4 runs (170 atoms): 701 to 963 s each on 16 vCPUs (Intel Xeon).", "r²SCAN relaxation in our DFT code (170 atoms): 905 s on 16 vCPUs (Intel Xeon)."]}